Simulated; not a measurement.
{"formula": "PtCuAu6", "space_group": "P4/mmm", "property": "relaxed structure and formation energy", "method": {"name": "r²SCAN", "program": "dft", "known_error": "On alloys and other crystals with few anions or none in our tests, it missed measured formation enthalpies by 0.05 eV per atom and volumes by 1.5% on average. Its competing phases and elements may have used any of our builds. Put on one zero, their energies agreed within 0.13 meV per atom in nine of ten, but about one magnetic run in fifty ended in another state."}, "notes": ["A learned potential took the relaxation's first steps, and DFT finished it. No distortion of lower symmetry was looked for, except any that an order of spins or orbitals brings, so the crystal may be unstable against one.", "The values with spin–orbit coupling rest on a further run, with no atom moved. All the others leave it out.", "The hull is built from a list of measured and predicted phases of these elements, in the same method. Most of those were relaxed by a learned potential and then loosely by DFT, which in a few left the potential's cell as it was.", "In our tests the cohesive energies of 22 transition metals missed by 0.4 eV per atom on average, and a compound carries its elements' errors in proportion.", "The states at the Fermi level are averaged over about 0.1 eV.", "A label such as Au1 counts that element's sites, in the structure's order.", "The formation energy is relative to fcc Pt, fcc Cu and fcc Au.", "Our list of phases has no other structure of this formula, so none was compared."], "structure": {"cell": {"a": 5.718, "c": 4.05}, "sites": [["Pt", "1a", 0, 0, 0], ["Cu", "1c", 0.5, 0.5, 0], ["Au", "2f", 0, 0.5, 0], ["Au", "4k", 0.2545, 0.2545, 0.5]], "relaxed_in": "r²SCAN", "before_relaxation": {"source": "a calculated one from the Alexandria database", "space_group": "P4/mmm", "cell": {"a": 5.726, "c": 4.181}, "sites": [["Pt", "1a", 0, 0, 0], ["Cu", "1c", 0.5, 0.5, 0], ["Au", "2f", 0, 0.5, 0], ["Au", "4k", 0.2532, 0.2532, 0.5]]}}, "values": {"formation_energy_eV_per_atom": 0.003, "energy_above_hull_meV_per_atom": 49, "cohesive_energy_eV_per_atom": 3.76, "band_gap_eV": 0.0, "states_at_fermi_level_per_eV_per_atom": 0.29, "unenhanced_sommerfeld_coefficient_mJ_per_K2_per_mol_of_atoms": 0.69, "density_g_per_cm3": 18.06, "volume_Å3_per_atom": 16.56, "magnetic_order": "none", "formation_energy_with_spin_orbit_eV_per_atom": -0.001, "band_gap_with_spin_orbit_eV": 0.0, "states_at_fermi_level_with_spin_orbit_per_eV_per_atom": 0.32, "dimensions_of_bonding": 3, "is_polar": false, "nearest_neighbours_Å": {"Au–Au": 2.81, "Cu–Au": 2.84, "Pt–Au": 2.86}, "neighbours": {"Pt": "12 Au (4 at 2.86 and 8 at 2.89 Å) [cuboctahedron]", "Cu": "12 Au (8 at 2.84 and 4 at 2.86 Å) [cuboctahedron]", "Au1": "2 Pt at 2.86 Å, 2 Cu at 2.86 Å and 8 Au at 2.86 Å [cuboctahedron]", "Au2": "8 Au (2 at 2.81, 4 at 2.86 and 2 at 2.91 Å), 2 Cu at 2.84 Å and 2 Pt at 2.89 Å [cuboctahedron]"}, "lowest_mixture_of_other_formulas": [{"formula": "Au", "share_of_atoms": 0.75}, {"formula": "PtCu", "space_group": "R-3m", "share_of_atoms": 0.25, "formation_energy_eV_per_atom": -0.184, "structure_is_from": "the Materials Project"}], "energy_above_that_mixture_meV_per_atom": 49}, "notes_on_the_results": {"notes": ["No lower state came from starting with parallel or opposed spins."]}, "run_times": {"relaxation_and_ground_state": ["The learned potential PET-MAD, first guess at the structure, which DFT may not use (8 atoms): 16 s on 4 vCPUs (AMD EPYC).", "r²SCAN single point, 11 runs: from 7 s (8 atoms, 216 k-points, light settings) to 26 s (16 atoms, 108 k-points, spin-polarised, light settings) on 4 vCPUs (AMD EPYC), summing to 2.6 min.", "r²SCAN single point (16 atoms, 160 k-points, spin-polarised, light settings): 19 s on 16 vCPUs (AMD EPYC).", "r²SCAN relaxation (8 atoms, 300 k-points, 5 steps): 16 s on 4 vCPUs (AMD EPYC).", "r²SCAN single point with band energies (8 atoms, 320 k-points, bands at 176 k-points): 22 s on 4 vCPUs (AMD EPYC).", "r²SCAN single point with density of states (8 atoms, 175 k-points, 1,400-point k-mesh for the density of states): 14 s on 4 vCPUs (AMD EPYC).", "r²SCAN+SOC single point with density of states (8 atoms, 175 k-points, 1,400-point k-mesh for the density of states): 24 s on 16 vCPUs (AMD EPYC).", "Together these used 26 vCPU-minutes."]}}